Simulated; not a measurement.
{"formula": "Sc2TaIr9", "space_group": "P4/mmm", "property": "electric field gradients and quadrupole couplings", "method": {"name": "r²SCAN", "program": "our DFT code", "known_error": "In our tests on 74 crystals, 83 quadrupole couplings of various elements lay typically 10% from the measured ones, and within 25% four times in five, though small ones can be far off."}, "notes": ["The gradients are for atoms at rest. Vzz is the tensor's principal value of largest size. A coupling is the size of eQVzz/h, for the isotope's tabulated quadrupole moment Q (Stone, IAEA, INDC(NDS)-0833, 2021). A site's number counts its element's sites in the structure's order. The gradients are calculated with harder PAW data than usual, which can change the gradients at elements other than Ir by about a tenth.", "Spin–orbit coupling is left out, which can move the gradients at and beside Ta and Ir. In our tests it moved some heavy elements' by next to nothing, and Bi's in Bi₂Se₃ by over half."], "caution": "Some of these results are doubtful; see the notes after them.", "values": {"sites": {"Sc": {"Vzz_1e21_V_per_m2": 0.42, "asymmetry": 0.0, "isotope": "45Sc", "quadrupole_coupling_size_MHz": 2.26, "highest_NQR_line_MHz": 0.484}, "Ta": {"Vzz_1e21_V_per_m2": -3.27, "asymmetry": 0.0, "isotope": "181Ta", "quadrupole_coupling_size_MHz": 251, "highest_NQR_line_MHz": 53.7}}}, "structure": {"cell": {"a": 3.911, "c": 11.742}, "sites": [["Sc", "2g", 0, 0, 0.3333], ["Ta", "1a", 0, 0, 0], ["Ir", "1c", 0.5, 0.5, 0], ["Ir", "2e", 0, 0.5, 0.5], ["Ir", "2h", 0.5, 0.5, 0.3324], ["Ir", "4i", 0, 0.5, 0.1622]], "relaxed_in": "r²SCAN", "starting_structure": "a guess, made by putting other elements into another crystal's structure, and relaxing or resizing it with learned potentials"}, "ground_state": {"method": "r²SCAN", "program": "our DFT code", "energy_above_hull_meV_per_atom": 9, "magnetic_order": "none"}, "notes_on_the_results": {"notes": ["At Ir1, a coarser mesh of k-points changes the gradient by 9%.", "At Ir2, a coarser mesh of k-points changes the gradient by 6%.", "At Ir3, a coarser mesh of k-points changes the gradient by 5%.", "By Löwdin's projections, Ir2's d orbitals hold 7.96 electrons, and dxy + dx²−y² − (dxz + dyz)/2 − dz² is +0.14, with z along the axis of Vzz; Ir3's d orbitals hold 7.97 electrons, and dxy + dx²−y² − (dxz + dyz)/2 − dz² is +0.14, with z along the axis of Vzz; Ir4's d orbitals hold 7.92 electrons, and dxy + dx²−y² − (dxz + dyz)/2 − dz² is +0.09, with z along the axis of Vzz. These counts move charge from anions to cations, so they compare only between sites with like neighbours, and to about 0.03 electron. A positive imbalance makes Vzz more positive, but uneven p orbitals, which aren't counted, often outweigh it.", "The gradient at Ir1, Ir2, Ir3 and Ir4 is less sure than the known error says. In our repeats of gradients over 0.3 × 10²¹ V/m² that passed our other checks, our DFT code's and VASP's sizes differed by over a quarter at 17 of 48 sites of Ni and 12 of 44 of Ir, against 4% of all others.", "At Sc and Ta, a coarser mesh of k-points may change the gradient by up to a quarter, or by 0.04 × 10²¹ V/m² where it is small."]}, "run_times": {"this_property": ["Our DFT code, r²SCAN single point with electric field gradients (12 atoms, 1,024 k-points, 800 eV cutoff): 63 s on 16 vCPUs (AMD EPYC).", "Our DFT code, r²SCAN single point with electric field gradients (12 atoms, 486 k-points, 800 eV cutoff): 2.6 min on 4 vCPUs (AMD EPYC).", "Our DFT code, r²SCAN single point (12 atoms, 486 k-points): 34 s on 4 vCPUs (AMD EPYC).", "Together these used 29 vCPU-minutes."]}}